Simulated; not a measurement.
{"subject": "a clean grain boundary", "material": "Mo (bcc)", "boundary": "Σ97 (5 5 12)[1-10] symmetric tilt boundary", "method": "Plane-wave PAW DFT in our DFT code, at 0 K, without vibrations or spin–orbit coupling. The cell is a periodic bicrystal of 112 atoms, with two equivalent boundaries about 13 Å apart. r²SCAN relaxed its atoms (to 0.01 eV/Å, from a shaken start in place of the program's test for saddles) and its third vector, with the other two held at r²SCAN's bulk lattice. The boundary's energy is the bicrystal's excess over the perfect crystal, on the same k-points in the plane. The work of separation is the energy to part one boundary into two faces in the same repeat, so it has no plastic work and no larger reconstruction. The faces are as the cut leaves them, and may keep part of the boundary. r²SCAN relaxed the faces on a coarser mesh, and their energy is on the bicrystal's. The values in PBEsol and RPBE are single points on r²SCAN's structures, scaled evenly to each method's own bulk volume. The bicrystal's mesh has 56 k-points, a Gaussian smearing of 0.15 eV is extrapolated to none, and the smooth cutoff's middle is 450 eV in r²SCAN, 450 eV in PBEsol and 450 eV in RPBE. The search for lower electronic states was on for these energies.", "search": "Potentials only proposed the structures. 1,981 trials, many with annealing, varied the grains' slide and the boundary's number of atoms, in repeats of up to 2 coincidence cells. Most ran on the learned potential NEP89, and the learned potential PET-MAD ranked the best. The first two searches, which were independent, ended on the same energy. r²SCAN relaxed 3 candidates, and this is the lowest that ended soundly, or the simplest within 0.003 J/m² plus 0.7% of it. The cut is the weakest that the potential found among 97 flat and wavy ones, with the two weakest compared in r²SCAN.", "lab_check": "This sort missed its lab check, of clean boundaries in metals. The median of three of our higher-energy boundaries stood for a polycrystal. The energies were measured hot, and ours are at 0 K. Works of separation are unchecked.", "our_tests": "These are of samples from all our crystals. Of 62 boundaries searched again, about three times as long and from other seeds, 4 fell by 3 to 5% in energy and no other by over 1%. In 30, grains 1.7 times as thick changed the energy by 1.3% on average (at most 6.5%), and the excess volume by 0.03 Å (10% of its mean). Relaxing 13 again, with no symmetry and the program's own tolerances and test for saddles, left 12 within 0.5%, while one grain of the other transformed. On six, VASP's r²SCAN was within 3% of our DFT code's in the work of separation, and in the energy within 4%, or 0.003 J/m² for a twin of 0.02.", "geometry": {"relation": "The upper grain is the lower one turned by 180° about the boundary's normal.", "disorientation_deg": 60.7, "lower_grain's_directions": {"x": "[1-10]", "y": "[66-5]"}, "r²SCAN_lattice_constants_A": [3.151, 3.151, 3.151], "in_series": ["symmetric tilt about [1-10], at 61.0° (the tilt angle, which is 0° on (001))"]}, "boundary_energy_J_m2": {"r²SCAN": 1.678, "PBEsol": 1.604, "RPBE": 1.479}, "work_of_separation_J_m2": {"r²SCAN": 4.81, "PBEsol": 5.14, "RPBE": 4.17}, "agreement": "The methods agree on the sign of the boundary's energy, and span 12% of r²SCAN's value. The methods agree on the sign of the work of separation, and span 20% of r²SCAN's value.", "r²SCAN_form": {"about": "A bond joins atoms within 3.8 Å. An atom is disturbed if its nearest shells, of twelve or more atoms, lie, as a root mean square, over a tenth of the shortest bond from their places in either grain. A hole's radius is the distance from its middle to the nearest nucleus. Counts are for one boundary.", "excess_volume_A3_per_A2": 0.22, "repeat_in_coincidence_cells": 1, "repeat's_area_A2": 69.1, "the_boundary's_plane_is": "a mirror", "disturbed_atoms_per_nm2": 31.8, "net_bonds_missing_per_nm2": 8.7, "bonds_cut_in_separation_per_nm2": 59.3, "shortest_distances_A": {"bicrystal": {"Mo–Mo": 2.46}, "bulk": {"Mo–Mo": 2.73}}, "roomiest_hole's_radius_A": {"bicrystal": 2.1, "bulk": 1.76}}, "r²SCAN_sites": {"about": "The 12 most disturbed of the boundary's unlike sites, and then the bulk's.", "columns": ["element", "height_over_the_boundary_A", "in_each_repeat", "bonds", "shortest_bond_A", "mean_bond_A", "voronoi_volume_A3", "bader_charge_e"], "rows": [["Mo", 0.0, 1, 11, 2.46, 2.78, 15.2, -0.17], ["Mo", 0.0, 1, 15, 2.65, 3.1, 19.4, 0.22], ["Mo", 0.0, 1, 14, 2.65, 3.01, 17.2, -0.03], ["Mo", 0.0, 1, 14, 2.77, 2.97, 16.7, 0.01], ["Mo", 0.0, 1, 14, 2.68, 2.91, 15.8, 0.0], ["Mo", 0.0, 1, 14, 2.73, 2.94, 16.2, 0.0], ["Mo", 1.28, 2, 14, 2.52, 2.93, 15.4, -0.01], ["Mo", 2.26, 2, 13, 2.46, 2.9, 16.0, -0.06], ["Mo", 1.48, 2, 13, 2.7, 2.97, 17.3, -0.02], ["Mo", 1.39, 2, 13, 2.71, 2.93, 16.5, -0.03], ["Mo", 1.36, 2, 13, 2.7, 2.9, 16.0, -0.02], ["Mo", 1.33, 2, 14, 2.66, 2.94, 15.6, -0.02], ["Mo", "bulk", null, 14, 2.73, 2.91, 15.6, 0.0]]}, "r²SCAN_other_forms": [{"repeat_in_coincidence_cells": 2, "boundary_energy_J_m2": 1.77, "excess_volume_A3_per_A2": 0.24}, {"repeat_in_coincidence_cells": 2, "boundary_energy_J_m2": 1.778, "excess_volume_A3_per_A2": 0.22}], "r²SCAN_structure": {"about": "The relaxed bicrystal, in Cartesian Å. One boundary lies at z = 12.88, and the other at about 0.", "cell": [[4.456, 0.0, 0.0], [-2.228, 15.516, 0.0], [0.0, 0.0, 25.765]], "atoms": ["Mo 2.23 5.62 0.00", "Mo 2.23 2.82 0.00", "Mo 2.23 0.09 0.00", "Mo 0.00 12.81 0.00", "Mo 0.00 10.03 0.00", "Mo 0.00 7.37 0.00", "Mo 0.00 4.65 1.28", "Mo 0.00 1.92 1.33", "Mo 2.23 14.69 1.36", "Mo 2.23 11.93 1.39", "Mo 2.23 9.18 1.48", "Mo 2.23 6.59 2.26", "Mo 2.23 3.80 2.49", "Mo 2.23 1.07 2.57", "Mo 0.00 13.84 2.62", "Mo 0.00 11.09 2.70", "Mo 0.00 8.43 2.90", "Mo 0.00 5.71 3.57", "Mo 0.00 2.95 3.80", "Mo 0.00 0.23 3.86", "Mo 2.23 13.00 3.94", "Mo 2.23 10.29 4.11", "Mo 2.23 7.63 4.54", "Mo 2.23 4.89 4.91", "Mo 2.23 2.16 5.09", "Mo 0.00 14.94 5.16", "Mo 0.00 12.21 5.27", "Mo 0.00 9.52 5.50", "Mo 0.00 6.81 5.94", "Mo 0.00 4.10 6.25", "Mo 0.00 1.37 6.41", "Mo 2.23 14.15 6.48", "Mo 2.23 11.42 6.63", "Mo 2.23 8.71 6.94", "Mo 2.23 6.00 7.38", "Mo 2.23 3.30 7.62", "Mo 2.23 0.58 7.72", "Mo 0.00 13.36 7.79", "Mo 0.00 10.63 7.97", "Mo 0.00 7.89 8.34", "Mo 0.00 5.23 8.78", "Mo 0.00 2.52 8.95", "Mo 2.23 15.29 9.02", "Mo 2.23 12.56 9.08", "Mo 2.23 9.80 9.31", "Mo 2.23 7.09 9.98", "Mo 2.23 4.42 10.18", "Mo 2.23 1.67 10.27", "Mo 0.00 14.44 10.31", "Mo 0.00 11.72 10.39", "Mo 0.00 8.92 10.63", "Mo 0.00 6.34 11.40", "Mo 0.00 3.59 11.49", "Mo 0.00 0.83 11.53", "Mo 2.23 13.59 11.55", "Mo 2.23 10.87 11.60", "Mo 0.00 9.90 12.88", "Mo 0.00 12.70 12.88", "Mo 0.00 15.43 12.88", "Mo 2.23 2.70 12.88", "Mo 2.23 5.49 12.88", "Mo 2.23 8.14 12.88", "Mo 2.23 10.87 14.16", "Mo 2.23 13.59 14.21", "Mo 0.00 0.83 14.24", "Mo 0.00 3.59 14.28", "Mo 0.00 6.34 14.37", "Mo 0.00 8.92 15.14", "Mo 0.00 11.72 15.38", "Mo 0.00 14.44 15.46", "Mo 2.23 1.67 15.50", "Mo 2.23 4.42 15.58", "Mo 2.23 7.09 15.79", "Mo 2.23 9.80 16.45", "Mo 2.23 12.56 16.68", "Mo 2.23 15.29 16.75", "Mo 0.00 2.52 16.82", "Mo 0.00 5.23 16.99", "Mo 0.00 7.89 17.43", "Mo 0.00 10.63 17.79", "Mo 0.00 13.36 17.97", "Mo 2.23 0.58 18.05", "Mo 2.23 3.30 18.15", "Mo 2.23 6.00 18.38", "Mo 2.23 8.71 18.82", "Mo 2.23 11.42 19.13", "Mo 2.23 14.15 19.29", "Mo 0.00 1.37 19.36", "Mo 0.00 4.10 19.51", "Mo 0.00 6.81 19.82", "Mo 0.00 9.52 20.26", "Mo 0.00 12.21 20.50", "Mo 0.00 14.94 20.60", "Mo 2.23 2.16 20.68", "Mo 2.23 4.89 20.86", "Mo 2.23 7.63 21.22", "Mo 2.23 10.29 21.66", "Mo 2.23 13.00 21.83", "Mo 0.00 0.23 21.90", "Mo 0.00 2.95 21.97", "Mo 0.00 5.71 22.19", "Mo 0.00 8.43 22.86", "Mo 0.00 11.09 23.06", "Mo 0.00 13.84 23.15", "Mo 2.23 1.07 23.19", "Mo 2.23 3.80 23.27", "Mo 2.23 6.59 23.51", "Mo 2.23 9.18 24.28", "Mo 2.23 11.93 24.37", "Mo 2.23 14.69 24.41", "Mo 0.00 1.92 24.44", "Mo 0.00 4.65 24.48"]}, "run_times": ["search for the boundary's low forms, on the learned potential NEP89 (in LAMMPS) and the learned potential PET-MAD, 2 runs: 489 to 955 s each on 16 vCPUs (AMD EPYC, Intel Xeon).", "r²SCAN relaxation of the bulk, in our DFT code (1 atoms): 12 s on 16 vCPUs (AMD EPYC).", "r²SCAN relaxation of one form of the boundary, with single points of it and of the perfect crystal, in our DFT code (112 atoms): 604 s on 16 vCPUs (AMD EPYC).", "r²SCAN relaxation of one form of the boundary, with single points of it and of the perfect crystal, in our DFT code, 2 runs (226 to 230 atoms): 1,410 to 1,414 s each on 32 vCPUs (AMD EPYC).", "r²SCAN single points of the bicrystal and the perfect crystal, in our DFT code, 3 runs (112 to 230 atoms): 1,030 to 3,639 s each on 32 vCPUs (AMD EPYC, Intel Xeon).", "search for the weakest cut, on the learned potential PET-MAD (112 atoms): 51 s on 16 vCPUs (AMD EPYC).", "r²SCAN relaxation and single point of the cleaved cell, in our DFT code, 2 runs (112 atoms): 2,424 to 3,544 s each on 32 vCPUs (AMD EPYC).", "PBEsol relaxation of the bulk, in our DFT code (1 atoms): 13 s on 16 vCPUs (AMD EPYC).", "PBEsol single points of the bicrystal and the perfect crystal, in our DFT code (112 atoms): 795 s on 16 vCPUs (AMD EPYC).", "PBEsol single point of the cleaved cell, in our DFT code (112 atoms): 564 s on 32 vCPUs (AMD EPYC).", "RPBE relaxation of the bulk, in our DFT code (1 atoms): 13 s on 16 vCPUs (AMD EPYC).", "RPBE single points of the bicrystal and the perfect crystal, in our DFT code (112 atoms): 1,077 s on 16 vCPUs (AMD EPYC).", "RPBE single point of the cleaved cell, in our DFT code (112 atoms): 728 s on 32 vCPUs (AMD EPYC).", "r²SCAN single points of the bicrystal and the perfect crystal, in our DFT code, in which at least one calculation stopped for want of memory, 2 runs: 2,333 to 2,705 s each on 32 vCPUs (AMD EPYC)."]}